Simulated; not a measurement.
{"material": "amorphous SiO₂/largely crystalline HfO₂ with an oxide layer of 75% Ce and 25% Tc", "family": "dipole layers between amorphous silica and largely crystalline hafnia", "design": {"dopant": "Ce", "codopant": "Tc", "share": 25}, "added_cations_1e14_per_cm2": {"Ce": 5.44, "Tc": 1.81}, "method": "Learned potentials made this structure. NEP89 quenched the two films, and PET-MAD relaxed them, and then, with every mass set to 25 u, melted the middle of the stack at 5000 K, held it at 3200 K for 4.5 ps, cooled it to 1400 K in 9 ps and then to 100 K, and relaxed it. r²SCAN at 500 eV (PAW, Γ point, dipole correction) then relaxed it for up to 12 steps, towards 0.12 eV/Å. Atoms tagged 0 stayed where the potentials put them, and those tagged 2 moved as one body. The undoped stacks' and crystalline oxides' values were calculated beforehand in the DFT code, with the same PAW files. A threshold shift is the vacuum step of a blank, which is the same stack with a layer of HfO₂, less this stack's. In trials with Tc alone, no chain of bonds joined the silica to the hafnia in 8 of 11 cells. The shift of such a cell is that of two separate faces with the oxide between them, and not of a bonded gate stack.", "check_against_measurements": "This method missed its check: for six elements, differences between mean shifts were 0.32 V off, where 0.25 was allowed and predicting no change gives 0.44. That supports a large change's direction, and not its size. The other quantities are unchecked. No measured shift was compared for Ce. No measured shift was compared for Tc.", "limits": "There is no silicon channel, gate metal or fixed charge, and the layer was put at the interface by hand. The potentials have no explicit long-range electrostatics. PET-MAD's energies favour large dipoles more than r²SCAN's do, so it probably exaggerates differences between layers. The slab's free faces can set its gap. The melt's height is fixed by an assumed volume for each oxide, which the added thickness mostly repeats.", "note": "This is one small glass. Its step scatters from glass to glass by 0.6 to 1.2 V, depending on the layer, so only the mean of many is a prediction. A state's shares are as the DFT code divides it among the atoms, and another division would give other shares.", "zero_of_the_shifts": "The blank only adds HfO₂ to HfO₂, which should shift nothing, yet its vacuum step lies 0.26 ± 0.05 V from that of the stack with no layer, for an unknown cause. So the zero of these shifts is unsure by about that much, and those from the blank were mostly more negative than the measured ones.", "threshold_shift_of_all_cells_V": {"mean": -0.52, "standard_error": 0.061, "cells": 114, "mean_from_the_stack_with_no_layer": -0.253}, "r2SCAN": {"vacuum_step_hafnia_less_silica_eV": -1.354, "slab_gap_eV": 1.016, "highest_filled_state_shares": {"O": 0.94, "Si": 0.0, "Hf": 0.05, "Ce": 0.0, "Tc": 0.0}, "lowest_empty_state_shares": {"O": 0.4, "Si": 0.0, "Hf": 0.01, "Ce": 0.2, "Tc": 0.39}, "threshold_shift_V": -0.645, "largest_force_left_eV_per_angstrom": 0.081, "dopants": {"Ce": {"effective_coordination_number": 4.55, "oxygen_bond_angstrom": 2.164, "share_of_its_oxygens_on_Si": 0.15, "share_of_its_oxygens_on_Hf": 0.55}, "Tc": {"effective_coordination_number": 3.97, "oxygen_bond_angstrom": 1.73, "share_of_its_oxygens_on_Si": 0.0, "share_of_its_oxygens_on_Hf": 0.5}}, "Si_O_Si_bridges": 46, "oxygens_on_one_Si": 4, "O_O_bonds": 0}, "HSE06_on_that_structure": {"vacuum_step_hafnia_less_silica_eV": -1.425, "slab_gap_eV": 1.933}, "structure_from_the_learned_potentials": {"cell_angstrom": [10.5, 10.5, 30.0], "elements": "O O O O Si O O Si O O O Si O O Si O O Si O O O O O O O O O O Si O Si O Si O O Si O Si O O O O Si O Si O O Si O O Si Si Si O O Si O O O O O Si Si O Si Si O Si Si Si O O O O O O O O O O O Hf Hf O Hf Hf O O O O O O O O O O O O O Hf O Hf O Hf O O O Hf O O O O Hf O O O O O Hf O Hf O Hf Hf Hf Hf Hf Hf Hf Hf O O O Hf Hf O O Hf O O O Hf O Hf Ce O O Tc O Tc O O O Ce Ce O O O O O O O O O Ce Ce O O Ce O O", "tags": "101111010100111100110011010010011000100010010101010101110000000101001001112111112221212111222121222222121211122211112212112111112122122222221112111111111111111111111111111", "positions_angstrom": [[1.561, 2.028, 9.718], [8.316, 8.392, 5.315], [4.533, 5.095, 9.302], [0.382, 10.454, 12.132], [0.909, 1.437, 12.627], [8.431, 4.321, 12.085], [6.318, 6.711, 5.137], [2.89, 2.269, 10.694], [1.421, 1.264, 5.391], [4.032, 1.368, 9.995], [6.534, 1.057, 5.816], [5.37, 5.598, 5.828], [4.406, 9.203, 10.162], [5.892, 1.74, 12.734], [8.745, 7.482, 10.722], [0.001, 2.656, 12.048], [9.181, 1.003, 5.457], [1.27, 0.757, 8.688], [7.143, 9.935, 15.588], [8.196, 1.819, 11.28], [0.269, 9.429, 5.591], [5.67, 9.144, 5.623], [7.726, 6.857, 11.833], [3.131, 7.354, 8.999], [2.613, 5.385, 7.432], [7.352, 10.207, 12.721], [7.86, 4.992, 7.993], [8.038, 2.604, 7.173], [4.414, 5.069, 10.905], [3.978, 0.631, 5.591], [2.709, 4.539, 6.047], [9.251, 6.251, 9.824], [3.443, 7.935, 10.5], [3.137, 3.019, 6.345], [5.168, 0.045, 7.889], [8.206, 8.943, 8.216], [0.922, 9.958, 9.594], [0.126, 0.5, 5.974], [1.202, 4.577, 5.455], [2.591, 0.856, 7.761], [4.233, 9.586, 13.372], [9.595, 8.329, 7.637], [6.825, 8.054, 5.898], [3.395, 3.782, 11.083], [2.78, 1.459, 6.26], [2.43, 1.648, 12.132], [8.992, 4.563, 5.653], [7.215, 5.375, 12.36], [10.44, 6.802, 5.663], [6.347, 0.412, 10.301], [10.389, 5.257, 6.136], [0.757, 9.264, 11.068], [3.793, 6.082, 8.272], [10.052, 8.214, 11.346], [9.435, 3.643, 9.776], [6.902, 0.955, 11.735], [3.939, 5.173, 5.16], [8.042, 10.459, 7.65], [7.034, 8.044, 7.527], [0.086, 0.824, 7.586], [4.993, 6.322, 7.229], [9.786, 8.22, 6.022], [7.77, 4.099, 6.643], [8.093, 8.664, 9.797], [9.235, 4.966, 8.862], [4.961, 0.107, 9.535], [6.305, 4.276, 5.985], [5.329, 0.082, 6.266], [9.141, 3.112, 11.287], [7.97, 1.132, 6.538], [10.423, 5.112, 7.77], [2.139, 8.472, 11.292], [4.454, 3.783, 21.299], [8.721, 5.384, 19.82], [5.875, 7.119, 24.809], [9.91, 7.287, 21.254], [9.088, 6.688, 17.11], [1.957, 4.22, 20.497], [4.796, 0.318, 21.17], [7.128, 4.238, 17.412], [8.638, 1.867, 23.047], [1.918, 8.864, 24.436], [4.504, 0.116, 23.336], [9.334, 3.985, 16.029], [9.751, 3.618, 23.336], [7.003, 5.381, 20.922], [5.916, 5.362, 22.853], [9.893, 8.524, 14.985], [2.964, 10.26, 17.658], [7.318, 3.493, 21.249], [8.317, 7.114, 24.862], [3.065, 0.115, 24.86], [3.388, 5.366, 23.048], [9.588, 0.189, 16.61], [0.624, 7.117, 24.808], [7.187, 10.107, 20.818], [5.875, 3.615, 24.811], [0.667, 8.864, 22.85], [3.065, 3.615, 24.863], [1.917, 5.365, 24.435], [8.316, 0.115, 24.86], [7.17, 8.864, 24.437], [5.706, 5.147, 19.498], [1.918, 1.863, 24.436], [4.608, 7.093, 21.276], [0.666, 5.366, 22.849], [2.169, 7.766, 17.168], [0.258, 5.409, 20.615], [5.639, 2.016, 19.253], [3.388, 1.866, 23.047], [8.64, 8.864, 23.046], [8.637, 5.366, 23.046], [5.477, 8.846, 20.559], [8.368, 1.508, 19.539], [4.386, 7.603, 18.742], [1.947, 6.75, 20.688], [8.316, 3.617, 24.863], [5.916, 1.857, 22.854], [9.082, 4.927, 17.866], [0.665, 1.856, 22.852], [3.706, 0.795, 19.395], [9.99, 10.425, 21.171], [7.168, 1.863, 24.438], [8.705, 8.845, 20.349], [1.358, 8.607, 20.842], [5.244, 3.689, 18.119], [10.249, 1.787, 20.265], [3.685, 5.389, 20.466], [4.502, 3.616, 23.34], [6.713, 1.666, 20.887], [3.065, 7.115, 24.861], [5.916, 8.863, 22.853], [3.544, 2.371, 17.997], [9.754, 0.116, 23.334], [7.168, 5.365, 24.438], [3.388, 8.865, 23.046], [0.625, 3.617, 24.805], [4.503, 7.117, 23.337], [5.875, 0.116, 24.809], [0.624, 0.116, 24.808], [1.807, 1.604, 19.784], [1.919, 3.469, 18.648], [3.548, 2.033, 14.838], [9.754, 7.116, 23.334], [7.237, 3.542, 15.235], [1.818, 3.703, 16.339], [10.032, 3.529, 21.203], [3.238, 3.643, 15.288], [2.935, 4.558, 13.925], [3.618, 8.613, 17.556], [0.152, 8.744, 19.271], [3.937, 6.597, 11.327], [3.501, 4.818, 18.503], [5.331, 0.173, 14.304], [7.196, 0.348, 17.639], [5.868, 4.869, 11.578], [10.47, 2.648, 18.297], [0.74, 1.321, 14.225], [4.574, 8.615, 16.16], [5.292, 9.91, 18.698], [4.72, 4.239, 16.034], [6.177, 1.911, 16.423], [8.23, 9.094, 18.405], [0.511, 5.152, 18.598], [8.932, 10.13, 14.266], [10.37, 2.125, 16.066], [8.537, 1.867, 14.72], [7.134, 7.551, 20.602], [10.124, 8.447, 17.13], [2.967, 9.45, 20.135], [6.944, 5.25, 13.942]]}, "structure_after_r2SCAN": {"cell_angstrom": [10.5, 10.5, 30.0], "elements": "O O O O Si O O Si O O O Si O O Si O O Si O O O O O O O O O O Si O Si O Si O O Si O Si O O O O Si O Si O O Si O O Si Si Si O O Si O O O O O Si Si O Si Si O Si Si Si O O O O O O O O O O O Hf Hf O Hf Hf O O O O O O O O O O O O O Hf O Hf O Hf O O O Hf O O O O Hf O O O O O Hf O Hf O Hf Hf Hf Hf Hf Hf Hf Hf O O O Hf Hf O O Hf O O O Hf O Hf Ce O O Tc O Tc O O O Ce Ce O O O O O O O O O Ce Ce O O Ce O O", "tags": "101111010100111100110011010010011000100010010101010101110000000101001001112111112221212111222121222222121211122211112212112111112122122222221112111111111111111111111111111", "positions_angstrom": [[1.572, 2.029, 9.713], [8.316, 8.392, 5.315], [4.557, 5.101, 9.285], [0.414, 10.496, 12.101], [0.98, 1.467, 12.591], [8.419, 4.302, 12.156], [6.318, 6.711, 5.137], [2.929, 2.271, 10.649], [1.421, 1.264, 5.391], [4.067, 1.365, 9.966], [6.534, 1.057, 5.816], [5.37, 5.598, 5.828], [4.433, 9.197, 10.139], [5.89, 1.607, 12.667], [8.782, 7.502, 10.694], [0.039, 2.685, 12.05], [9.181, 1.003, 5.457], [1.27, 0.757, 8.688], [7.216, 10.242, 15.488], [8.247, 1.8, 11.305], [0.269, 9.429, 5.591], [5.67, 9.144, 5.623], [7.742, 6.87, 11.77], [3.135, 7.344, 9.022], [2.613, 5.385, 7.432], [7.45, 10.135, 12.608], [7.86, 4.992, 7.993], [8.038, 2.604, 7.173], [4.436, 5.07, 10.882], [3.978, 0.631, 5.591], [2.709, 4.539, 6.047], [9.284, 6.266, 9.804], [3.472, 7.939, 10.514], [3.137, 3.019, 6.345], [5.168, 0.045, 7.889], [8.206, 8.943, 8.216], [0.939, 9.954, 9.587], [0.126, 0.5, 5.974], [1.202, 4.577, 5.455], [2.591, 0.856, 7.761], [4.386, 9.251, 13.074], [9.595, 8.329, 7.637], [6.825, 8.054, 5.898], [3.414, 3.784, 11.032], [2.78, 1.459, 6.26], [2.498, 1.647, 12.095], [8.992, 4.563, 5.653], [7.219, 5.418, 12.314], [10.44, 6.802, 5.663], [6.4, 0.399, 10.229], [10.389, 5.257, 6.136], [0.786, 9.277, 11.063], [3.793, 6.082, 8.272], [10.082, 8.229, 11.332], [9.412, 3.662, 9.807], [6.945, 0.898, 11.673], [3.939, 5.173, 5.16], [8.042, 10.459, 7.65], [7.034, 8.044, 7.527], [0.086, 0.824, 7.586], [4.993, 6.322, 7.229], [9.786, 8.22, 6.022], [7.77, 4.099, 6.643], [8.113, 8.682, 9.795], [9.235, 4.966, 8.862], [4.985, 0.098, 9.516], [6.305, 4.276, 5.985], [5.329, 0.082, 6.266], [9.154, 3.121, 11.314], [7.97, 1.132, 6.538], [10.423, 5.112, 7.77], [2.164, 8.488, 11.296], [4.688, 4.003, 21.137], [8.94, 5.68, 19.668], [6.107, 7.349, 24.649], [10.183, 7.521, 21.086], [9.411, 7.089, 16.941], [2.198, 4.458, 20.31], [4.996, 0.493, 21.031], [7.268, 4.775, 17.181], [8.87, 2.098, 22.887], [2.15, 9.094, 24.275], [4.736, 0.346, 23.176], [9.506, 4.199, 16.023], [9.984, 3.848, 23.176], [7.226, 5.635, 20.8], [6.148, 5.592, 22.693], [10.155, 8.87, 14.887], [3.179, 10.518, 17.522], [7.59, 3.752, 21.127], [8.549, 7.344, 24.701], [3.297, 0.345, 24.7], [3.621, 5.596, 22.888], [9.686, 0.434, 16.518], [0.856, 7.347, 24.647], [7.414, 10.361, 20.551], [6.107, 3.845, 24.651], [0.9, 9.094, 22.69], [3.298, 3.845, 24.703], [2.149, 5.595, 24.275], [8.549, 0.345, 24.699], [7.402, 9.094, 24.276], [5.959, 5.353, 19.37], [2.15, 2.093, 24.275], [4.849, 7.296, 21.126], [0.898, 5.596, 22.689], [2.385, 7.996, 17.287], [0.483, 5.607, 20.436], [5.859, 2.239, 19.179], [3.62, 2.097, 22.887], [8.872, 9.095, 22.886], [8.869, 5.596, 22.885], [5.696, 9.048, 20.396], [8.646, 1.808, 19.406], [4.791, 7.805, 18.617], [2.176, 6.953, 20.458], [8.548, 3.847, 24.703], [6.148, 2.087, 22.693], [9.202, 5.372, 17.692], [0.897, 2.086, 22.691], [3.951, 1.03, 19.246], [10.197, 10.667, 21.04], [7.4, 2.094, 24.277], [8.954, 9.073, 20.213], [1.641, 8.795, 20.692], [5.532, 3.895, 17.98], [10.546, 1.989, 20.158], [3.936, 5.601, 20.287], [4.735, 3.846, 23.179], [6.977, 1.934, 20.771], [3.298, 7.345, 24.701], [6.148, 9.093, 22.693], [3.816, 2.567, 17.803], [9.986, 0.346, 23.174], [7.401, 5.595, 24.277], [3.62, 9.095, 22.886], [0.857, 3.847, 24.645], [4.736, 7.347, 23.176], [6.108, 0.346, 24.649], [0.857, 0.346, 24.647], [2.15, 1.834, 19.762], [2.188, 3.653, 18.498], [3.847, 1.855, 14.926], [9.986, 7.346, 23.174], [7.435, 3.78, 15.163], [2.046, 3.764, 16.153], [10.276, 3.756, 21.029], [3.508, 3.499, 15.195], [3.224, 4.215, 13.72], [3.866, 8.851, 17.557], [0.428, 9.048, 19.16], [3.959, 6.587, 11.328], [3.762, 5.004, 18.32], [5.328, -0.106, 14.107], [7.436, 0.564, 17.613], [5.899, 4.856, 11.536], [10.906, 2.542, 18.139], [0.888, 1.372, 14.191], [4.691, 8.789, 16.064], [5.501, 10.128, 18.503], [4.914, 4.304, 15.844], [6.565, 2.356, 16.623], [8.525, 9.32, 18.271], [0.642, 5.179, 18.406], [8.992, 10.378, 14.174], [10.55, 2.345, 15.99], [8.733, 2.108, 14.628], [7.386, 7.79, 20.479], [10.495, 8.844, 16.992], [3.282, 9.545, 19.863], [6.923, 5.437, 13.891]]}, "run_times": ["melt and quench of 2 cells with the learned potential PET-MAD, 64 runs (171 atoms): 2,659 to 7,281 s each on 4 vCPUs (AMD EPYC, Intel Xeon).", "r²SCAN relaxation, 127 runs (171 atoms): 703 to 15,956 s each on 16 vCPUs (AMD EPYC, Intel Xeon).", "HSE06 single point, 4 runs (171 atoms): 905 to 3,491 s each on 16 vCPUs (AMD EPYC, Intel Xeon).", "r²SCAN relaxation, with no result as it passed its time limit: 21,604 s on 16 vCPUs (AMD EPYC)."]}